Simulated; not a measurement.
{"formula": "ErPdSb", "space_group": "F-43m", "property": "the elastic constants, and the bulk, shear and Young's moduli", "method": {"name": "small strains, starting from the crystal as relaxed in r²SCAN+D3", "program": "our DFT code", "run_in": "r²SCAN+D3", "as_run": ["Our DFT code strained the relaxed crystal, in r²SCAN+D3."], "in_general": "The cell is strained slightly along each independent direction, its atoms are relaxed, and the elastic constants are read from the stresses, in the ground state's own method and magnetic order. The moduli are Hill's means for a dense polycrystal at 0 K. They say how a perfect crystal gives at first, and nothing of when it yields or breaks. Our DFT code, VASP or ABINIT gives the forces and stresses, and our own scripts fit the constants to them. Outside our DFT code they also relax the atoms, and they correct VASP's stress for its cutoff.", "caveats": ["Our PAW files hold the 4f electrons of Er in the core, as those of a trivalent ion, so its 4f moments and levels are left out unless a method treats that shell by name."]}, "notes": ["Our DFT code strained the relaxed crystal, in r²SCAN+D3."], "structure": {"cell": {"a": 6.482}, "sites": [["Er", "4a", 0, 0, 0], ["Pd", "4c", 0.25, 0.25, 0.25], ["Sb", "4b", 0.5, 0.5, 0.5]], "relaxed_in": "r²SCAN+D3", "starting_structure": "a calculated one from the Materials Project"}, "values": {"bulk_modulus_in_GPa": 105, "shear_modulus_in_GPa": 52, "Young's_modulus_in_GPa": 134}, "notes_on_the_results": {"notes": ["Elastic constants in GPa (atoms relaxed under strains of about 1%): C₁₁ = 167, C₁₂ = 73.7, C₄₄ = 56.3.", "A polycrystal, by Hill's mean: bulk modulus 105 GPa, shear modulus 52.2 GPa, Young's modulus 134 GPa, Poisson's ratio 0.29."]}, "run_times": {"this_calculation": ["Our DFT code, r²SCAN+D3 relaxation in a fixed cell for the elastic constants, 2 runs (3 atoms, 16×16×16 k-mesh, 3 steps): 30 to 36 s each on 16 vCPUs (AMD EPYC)."]}}